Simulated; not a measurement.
{"formula": "RbHgScCl6", "space_group": "P-31c", "property": "electric field gradients and quadrupole couplings", "method": {"name": "r²SCAN+rVV10", "program": "dft", "known_error": "These runs use's own PAW data, which differ from the ground state's."}, "notes": ["The gradients are for atoms at rest. Vzz is the tensor's principal value of largest size. A coupling is the size of eQVzz/h, for the isotope's tabulated quadrupole moment Q (Stone, IAEA, INDC(NDS)-0833, 2021).", "Spin–orbit coupling is left out, which can move the gradients at and beside Hg. In our tests it moved some heavy elements' by next to nothing, and Bi's in Bi₂Se₃ by over half.", "We haven't compared a gradient at Hg with measurement, so the known error doesn't cover it.", "The remaining notes are on the crystal's structure and ground state.", "The gap of a halide in r²SCAN+rVV10 is typically 25 to 35% too narrow, by our tests."], "values": {"sites": {"Rb": {"Vzz_1e21_V_per_m2": -1.54, "asymmetry": 0.0, "isotope": "87Rb", "quadrupole_coupling_size_MHz": 4.98, "highest_NQR_line_MHz": 2.49}, "Hg": {"Vzz_1e21_V_per_m2": 1.95, "asymmetry": 0.0, "Vzz_axis": "along c", "isotope": "201Hg", "quadrupole_coupling_size_MHz": 18.3, "highest_NQR_line_MHz": 9.13}, "Sc": {"Vzz_1e21_V_per_m2": -0.43, "asymmetry": 0.0, "isotope": "45Sc", "quadrupole_coupling_size_MHz": 2.26, "highest_NQR_line_MHz": 0.485}, "Cl": {"Vzz_1e21_V_per_m2": -6.85, "asymmetry": 0.71, "isotope": "35Cl", "quadrupole_coupling_size_MHz": 13.5, "highest_NQR_line_MHz": 7.31}}}, "structure": {"cell": {"a": 6.748, "c": 13.931}, "sites": [["Rb", "2b", 0, 0, 0], ["Hg", "2c", "1/3", "2/3", 0.25], ["Sc", "2d", "2/3", "1/3", 0.25], ["Cl", "12i", 0.0198, 0.3849, 0.6441]], "relaxed_in": "r²SCAN+rVV10", "starting_structure": "a calculated one from the Alexandria database"}, "ground_state": {"method": "r²SCAN+rVV10", "program": "dft", "energy_above_hull_meV_per_atom": 43, "magnetic_order": "none"}, "run_times": {"this_property": ["r²SCAN+rVV10 single point with electric field gradients (18 atoms, 75 k-points): 37 s on 4 vCPUs (Intel Xeon)."]}}